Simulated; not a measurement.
{"formula": "NiCuZn", "space_group": "I4mm", "property": "electric field gradients and quadrupole couplings", "method": {"name": "r²SCAN", "program": "our DFT code", "known_error": "In our tests on 74 crystals, 83 quadrupole couplings of various elements lay typically 10% from the measured ones, and within 25% four times in five, though small ones can be far off."}, "notes": ["The gradients are for atoms at rest. Vzz is the tensor's principal value of largest size. A coupling is the size of eQVzz/h, for the isotope's tabulated quadrupole moment Q (Stone, IAEA, INDC(NDS)-0833, 2021).", "The gradient at Ni is less sure than the known error says. In our repeats of gradients over 0.3 × 10²¹ V/m² that passed our other checks, our DFT code's and VASP's sizes differed by over a quarter at 17 of 48 sites of Ni and 12 of 44 of Ir, against 4% of all others."], "caution": "Some of these results are doubtful; see the notes after them.", "values": {"sites": {"Ni": {"Vzz_1e21_V_per_m2": 1.66, "asymmetry": 0.0, "isotope": "61Ni", "quadrupole_coupling_size_MHz": 6.51, "highest_NQR_line_MHz": 3.26}, "Cu": {"Vzz_1e21_V_per_m2": 1.21, "asymmetry": 0.0, "Vzz_axis": "along c", "isotope": "63Cu", "quadrupole_coupling_size_MHz": 6.46, "highest_NQR_line_MHz": 3.23}, "Zn": {"Vzz_1e21_V_per_m2": -0.95, "asymmetry": 0.0, "isotope": "67Zn", "quadrupole_coupling_size_MHz": 2.81, "highest_NQR_line_MHz": 0.843}}}, "structure": {"cell": {"a": 2.638, "c": 10.003}, "sites": [["Ni", "2a", 0, 0, 0], ["Cu", "2a", 0, 0, 0.3378], ["Zn", "2a", 0, 0, 0.6624]], "relaxed_in": "r²SCAN", "starting_structure": "a calculated one from the Alexandria database"}, "ground_state": {"method": "r²SCAN", "program": "our DFT code", "energy_above_hull_meV_per_atom": 64, "magnetic_order": "none"}, "notes_on_the_results": {"notes": ["By Löwdin's projections, Cu's d orbitals hold 9.79 electrons, and dxy + dx²−y² − (dxz + dyz)/2 − dz² is +0.01, with z along the axis of Vzz. These counts move charge from anions to cations, so they compare only between sites with like neighbours, and to about 0.03 electron. A positive imbalance makes Vzz more positive, but uneven p orbitals, which aren't counted, often outweigh it.", "At Ni and Zn, a coarser mesh of k-points may change the gradient by up to a quarter, or by 0.04 × 10²¹ V/m² where it is small."]}, "run_times": {"this_property": ["Our DFT code, r²SCAN single point with electric field gradients (3 atoms, 30,375 k-points): 46 s on 16 vCPUs (Intel Xeon).", "Our DFT code, r²SCAN single point with electric field gradients (3 atoms, 11,979 k-points): 65 s on 4 vCPUs (Intel Xeon).", "Our DFT code, r²SCAN single point (3 atoms, 6,561 k-points): 46 s on 4 vCPUs (Intel Xeon).", "Together these used 20 vCPU-minutes."]}}